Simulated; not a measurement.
{"fragment": "NiCl", "formula": "NiCl", "covered_by": "CH*, 6 in the cell, or 6.4 a nm²", "face": "NiAl(110)", "about": "Part of a network of reactions for the thermal atomic layer deposition of NiAl on itself. The slab was cut from the crystal at rev-vdW-DF2's lattice (a = 2.881 Å), and is 6.2 Å thick, with its lowest 50% of atoms held and Al and Ni outermost. In rev-vdW-DF2 it had the lowest surface energy of 8 endings of 5 low-index faces that aren't polar, each in its smallest cell, at chemical potentials midway between those of the film's equilibria with its two neighbouring solids. In rev-vdW-DF2's tests of this slab with Cl, CO and an adatom, a finer k-mesh than the energies' moved an energy of adsorption by up to 0.02 eV (1.2%), a wider cell (where the site was the same) by 0.01 eV (1.1%), and more held layers by 0.04 eV (2.9%), where the percentages are of those energies' mean size.", "method": "Plane-wave PAW DFT in our DFT code. rev-vdW-DF2 made the structures and vibrations, from starts that learned potentials proposed, and r²SCAN+rVV10, optB88-vdW and RPBE are single points on those structures. optB88-vdW is close kin to rev-vdW-DF2, so their agreement shows little. RPBE has no dispersion, so it binds large fragments too weakly, to the slab and to each other. A star marks what is adsorbed. Energies are electronic, with no zero-point energy unless they say so. PET-MAD ran with D3 dispersion. The slab is Al32Ni32, with its lowest 32 atoms held, in a cell of 0.94 nm² by 22.5 Å, with a dipole correction. Its k-mesh is 2×2 shifted for structures and 3×3 for energies, which are extrapolated from a Gaussian smearing of 0.2 eV. Each energy had a search for lower electronic states. rev-vdW-DF2's also tested for a magnet, and the other methods have spin only where it found one. In a bond or a structure the slab's atoms are marked (s) and the layer's (l), and z is from the slab's highest atom under the layer alone. Atoms count as bonded within 1.22 times the sum of their covalent radii plus 0.1 Å, and hollows of different stacking aren't told apart. Wavenumbers are with the slab held still, so by the reduced mass the stretch of a bond to one of its atoms is too low, by up to about half where that atom is much the lighter. The layer is held still too, so the stretch of a heavy atom's bond to one of its light atoms can be several times too low. The layer's copies are spectators, and whatever the equation names is added to them. Every structure has that same count, which stay whole on the slab but are arranged anew, and its energy is taken against the layer alone, as its own search arranged it, which needn't be the lowest way. What is added can squeeze the spectators into the rest of a small cell, which can cost more than on a wide face at this coverage. Only a metal atom that is added, bare or in a complex, may bond to spectators, and not if one of its ligands is their like. Any other bond to one counts as another species, and so as another step. Whether such a layer would form, or last at a process's temperature, isn't tested here.", "the_layer_alone_in_rev-vdW-DF2": {"copies_by_their_bonds": {"C to 2 Al and 2 Ni": 4, "C to 1 Al and 2 Ni": 2}}, "known_errors": ["Against 9 binding energies of H, O and small molecules on Ru, Rh and Ir, derived from measurements, the mean absolute error was 0.33 eV (29% of the mean size) in rev-vdW-DF2, 0.49 (43%) in r²SCAN+rVV10, 0.33 (29%) in optB88-vdW and 0.29 (25%) in RPBE. In rev-vdW-DF2, all of them were too strong. RPBE's error is mostly that of NH₃ and two alkanes, which it binds too weakly or not at all. In rev-vdW-DF2, 7 differences between them of over 0.2 eV (0.61 on average) were 25% off, and 100% had the right sign. So rev-vdW-DF2 missed our pass mark (0.2 eV and 25%, with differences under 50% off and 85% right in sign). Trends between faces are barely tested. No measured case had a halogen, a precursor or a large ligand, or was on Mo or a compound.", "In all 26 whole reactions that were checked against tabulated enthalpies (of metal halides, carbonyls and RuO₄), all four methods put the way from the gaseous precursor to the film too far uphill, by a mean 1.6 to 1.9 eV a molecule (47% to 57% of the mean size). Their spread doesn't show this error, and how it's shared among the steps is unknown.", "That check is of clean faces. Among spectators only two values were checked, water's binding among O on Ru and CO's barrier to burning among O on Rh (with 0.44 of a layer, against the measured 0.5), and the mean absolute error was 0.18 eV (20% of the mean size) in rev-vdW-DF2, 0.33 (37%) in r²SCAN+rVV10, 0.18 (21%) in optB88-vdW and 0.27 (30%) in RPBE. These are too few for a pass.", "A lower arrangement may exist. A fragment that is no step's reactant has seldom had such a start.", "Of 161 random states and tops on covered faces, a search twice as long from another seed found one lower by over 0.1 eV for 29 (18%), by 1.12 eV at most, and only a higher one for 25. It found one for 1 of the 2 that had none.", "In 14 random cases with no spin in the narrower cells, VASP's r²SCAN+rVV10 gave the saddles' heights over their two ends within 0.008 eV of this program's on average (1.0% of their mean size), and 0.04 eV at worst."], "search": "The learned potential PET-MAD relaxed 72 starts, and then 32 changes to the lowest. Some were set aside, as two spectators came within bonding distance (3 starts). Another learned potential relaxed the lowest again. DFT relaxed 5 of the proposed structures.", "reaction": "Ni(solid) + HCl(g) → NiCl* + 0.5 H2(g)", "its_energy_eV": {"covered": {"rev-vdW-DF2": -0.6, "r²SCAN+rVV10": -0.58, "optB88-vdW": -0.63, "RPBE": -0.24, "range": "0.39 eV, 76% of their mean size (0.05 eV without RPBE)", "signs": "agree"}, "clean": {"rev-vdW-DF2": -0.48, "r²SCAN+rVV10": -0.39, "optB88-vdW": -0.59, "RPBE": -0.21}}, "rise_from_the_clean_face_eV": {"rev-vdW-DF2": -0.12, "r²SCAN+rVV10": -0.19, "optB88-vdW": -0.04, "RPBE": -0.02, "range": "0.17 eV, of values near zero (0.15 eV without RPBE)", "signs": "too near zero to tell"}, "in_rev-vdW-DF2": {"bonded": "Ni to 2 Al and 1 Ni; Cl to 1 Ni; Ni to a spectator's C (×2)", "bonded_on_the_clean_face": "Ni to 2 Al and 2 Ni; Cl to 1 Al", "bonds_to_the_slab_Å": {"Ni1–Al(s)": [2.33, 2.35], "Ni1–Ni(s)": [2.41], "Cl2–Ni(s)": [2.53]}, "own_bonds_Å": {"Ni1–Cl2": 2.19}, "bader_charge_e": -0.48, "bader_charges_e": {"Ni1": 0.06, "Cl2": -0.54}, "work_function_eV": {"the_layer_alone": 4.42, "with_it": 4.61}, "wavenumbers_cm-1": "66 95 139 203 213 325", "to_the_nearest_spectators_Å": ["Ni1–C(l) 1.92", "Ni1–C(l) 2.02", "Cl2–C(l) 4.15"], "structure_Å": "Ni1 0.00 0.00 1.54; Cl2 1.61 -1.27 2.30; Al(s) -0.48 -1.48 -0.20; Al(s) 1.22 0.97 -0.22; Ni(s) -1.28 1.22 -0.09; Ni(s) 2.01 -1.42 -0.20; C(l) 0.03 1.89 1.19; C(l) -1.89 -0.38 0.93; C(l) 4.82 1.04 1.03"}, "notes_on_the_results": {"doubts": ["NiCl*, with the layer, moves an atom of the slab by about 0.91 Å, so it doesn't simply lie on the face as that was cut."]}, "run_times": ["a search for a fragment's layers with the learned potential PET-MAD (84 atoms): 922 s on 16 vCPUs (AMD EPYC).", "anneals by molecular dynamics, and relaxations with a learned potential, and not DFT (76 atoms): 112 s on one shared H100.", "relaxations with a learned potential, and not DFT, 2 runs (76 to 78 atoms): 1 s each on one shared H100.", "rev-vdW-DF2 relaxation of a slab in our DFT code, 10 runs (76 to 78 atoms): 24 to 225 s each on 16 vCPUs (AMD EPYC, Intel Xeon).", "rev-vdW-DF2 single point on a slab in our DFT code, with a search for lower electronic states, 5 runs (76 to 78 atoms): 18 to 432 s each on 16 vCPUs (AMD EPYC, Intel Xeon).", "a search for a fragment's poses with the learned potential PET-MAD (66 atoms): 94 s on 16 vCPUs (AMD EPYC).", "a search for a fragment's poses among spectators with the learned potential PET-MAD (78 atoms): 237 s on 16 vCPUs (AMD EPYC).", "r²SCAN+rVV10 single point on a slab in our DFT code, with a search for lower electronic states, 3 runs (76 to 78 atoms): 75 to 130 s each on 16 vCPUs (AMD EPYC).", "optB88-vdW single point on a slab in our DFT code, with a search for lower electronic states, 3 runs (76 to 78 atoms): 31 to 36 s each on 16 vCPUs (AMD EPYC).", "RPBE single point on a slab in our DFT code, with a search for lower electronic states, 3 runs (76 to 78 atoms): 21 to 100 s each on 16 vCPUs (AMD EPYC, Intel Xeon).", "rev-vdW-DF2 force constants of an adsorbate by finite differences in our DFT code (78 atoms): 101 s on 16 vCPUs (AMD EPYC)."]}